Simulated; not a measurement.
{"formula": "ScSbSe3", "space_group": "R3m", "property": "point defect", "of": {"defect": "Zr on Sc's site"}, "method": {"name": "HSE06 supercell at one k-point, with the atoms held where r²SCAN+rVV10 left them after a search in PBEsol, and corrected for its size", "program": "VASP 6.6.1, with our DFT code for the band gap and the permittivities, and pydefect 0.10.1 for the correction"}, "notes": ["Charges from +1 to −3 were calculated, in a supercell of 50 atoms whose images lie 10.4 Å apart. There, at one mean-value k-point, away from Γ, VASP relaxed 21 defect structures with PBEsol, and then, with r²SCAN+rVV10, the best at each charge that the defect held. A relaxation stops, often at its first step in the second functional, once it is predicted to gain under 4 meV more in the first or 8 meV in the second, and that gain is counted. One that runs out of steps may have up to 50 meV left. The size correction (after Kumagai and Oba) uses a static permittivity of 12 to 53 by axis.", "Where Zr has a partly filled d or f shell, its levels are less sure, since its structures and spins come from semilocal functionals, and a hybrid too can misplace such a shell.", "Each charge's spin was chosen at a k-point that splits degenerate levels, and in PBEsol unless another came close there, so a higher one may be the true one. Only the nearest neighbours are listed, so longer bonds may be left out.", "The remaining notes are on the crystal's structure and ground state.", "Without spin–orbit coupling, a narrow gap in r²SCAN+rVV10 of a compound of Sb, Te, Hg or Tl can be too wide as well as too narrow.", "With spin–orbit coupling a gap in r²SCAN+rVV10 is usually too narrow, so it needn't be nearer the real one than the gap without."], "caution": "Some of these results are doubtful; see the notes after them.", "values": {"host_band_gap_eV": 1.24}, "structure": {"cell": {"a": 3.935, "c": 28.501}, "sites": [["Sc", "3a", 0, 0, 0], ["Sb", "3a", 0, 0, 0.2031], ["Se", "3a", 0, 0, 0.38], ["Se", "3a", 0, 0, 0.6077], ["Se", "3a", 0, 0, 0.8157]], "relaxed_in": "r²SCAN+rVV10", "starting_structure": "a calculated one, made by putting other elements into a structure from the Materials Project or the Crystallography Open Database and relaxing it with the learned potential PET-OMat"}, "ground_state": {"method": "r²SCAN+rVV10", "program": "our DFT code", "energy_above_hull_meV_per_atom": 41, "magnetic_order": "none"}, "notes_on_the_results": {"notes": ["VASP then ran HSE06 on four of the defect's structures and on the perfect cell, with the atoms held. Those are the states that were stable in r²SCAN or might become so, with any other spin that lay lowest in PBEsol but that neither of the two could hold, and the hybrid hasn't tested any other charge. The valence-band top is the perfect cell's highest level, moved by r²SCAN's step from its k-point to the true top, and the gap of 1.2 eV is HSE06's by our DFT code. These values leave out spin–orbit coupling, which narrows the ground state's gap by 0.26 eV.", "As the Fermi level rises through the gap, the defect's charge seems to go from +1 to −3. (+1/−3) isn't settled: at a charge of 0, the search for a trapped electron found only one that has at most a quarter of its orbital on any one atom, and whose depth this method can't give. Whatever that state's energy, the charges +1 and −1 cross 0.87 eV above the valence-band top and 0.37 eV below the conduction-band bottom, so the donor level is at least that deep. The charge of −3 may not be stable at all, since the state at a charge of 0 may lie lower.", "Counting from the valence-band top, the study from r²SCAN+rVV10's energies, in the same gap, has (+1/−3) unsettled at 0.76 eV.", "At a charge of +1, it has 6 Se at 2.61 to 2.82 Å, where Sc had 6 Se at 2.63 to 2.83 Å. At a charge of −3, it has 6 Se at 2.63 to 2.80 Å, where Sc had 6 Se at 2.63 to 2.83 Å, and one Sb atom has moved 1.1 Å off its site.", "These further numbers aren't settled. By HSE06's own states, at +1, −1, −2 and −3, (+1/−3) lies 0.44 eV below the conduction-band bottom.", "The remaining notes are on the crystal's structure and ground state.", "Another structure of this formula, one from Alexandria in space group P2_1/m, lies 14 meV per atom below the crystal."], "on_the_method": {"known_error": "Twenty donors' levels were 0.13 eV from measured ones on average, but the eight deeper than 0.1 eV were 0.3 off and the worst 1.2."}}, "run_times": {"this_property": ["Our DFT code, r²SCAN single point, 2 runs (5 atoms): 6 s (100 k-points) and 7 s (392 k-points) on 4 vCPUs (AMD EPYC).", "Our DFT code, r²SCAN single point with band energies, 4 runs (5 atoms, 100 k-points): from 7 s (bands at 60 k-points) to 9 s (bands at 19 k-points) on 4 vCPUs (AMD EPYC), summing to 31 s.", "Our DFT code, HSE06 single point with band energies (5 atoms, 121 k-points, bands at 3 k-points): 56 s on 16 vCPUs (AMD EPYC).", "Our DFT code, r²SCAN single point with band energies (5 atoms, 169 k-points, bands at 4 k-points): 7 s on 4 vCPUs (AMD EPYC).", "Our DFT code, r²SCAN DFPT Γ-point phonons, permittivity and Born charges with their ground state (5 atoms, 242 k-points, further k-points of its own for the field's response): 38 s on 16 vCPUs (AMD EPYC).", "pydefect, finite-size charge corrections, 30 runs: 2 to 3 s each on 4 vCPUs, summing to 67 s.", "Its runs, timed or not, include those on the perfect crystal, and the semilocal search for the defect's structures."]}}